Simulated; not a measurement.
{"formula": "RbFeAs2O7", "space_group": "P-1", "property": "effective masses", "method": {"name": "r²SCAN+U without spin–orbit coupling or phonons, as the bare bands' conductivity masses, averaged over each edge's carriers at 300 K", "program": "The DFT code and BoltzTraP2 26.3.1"}, "notes": ["A carrier's mass is the harmonic mean over directions.", "The distance to the next band is the least at one k-point, among the states within 0.1 eV of the edge.", "The moments are held in their order, which a real crystal may have lost at 300 K. Another order, even of nearly the same energy, can halve or double a heavy mass.", "Values are capped at 50 mₑ. A heavier mass is only rough, and the interpolation's noise can make it far too light.", "These masses can depend strongly on the U, and with the same U two codes differed by a quarter in one of our tests. Real carriers in such a crystal may hop as small polarons, which are left out.", "The remaining notes are on the crystal's structure and ground state.", "In our tests on oxides, the gap in r²SCAN with a U missed measured ones by 0.5 eV on average, and was about as often too wide as too narrow.", "r²SCAN+U can choose the wrong magnetic order, or give one to a crystal that really has none."], "caution": "Some of these results are doubtful; see the notes after them.", "structure": {"cell": {"a": 6.437, "b": 6.524, "c": 8.366, "alpha": 96.18, "beta": 103.36, "gamma": 103.98}, "sites": [["Rb", "1a", 0, 0, 0], ["Rb", "1b", 0, 0, 0.5], ["Fe", "2i", 0.3766, 0.6894, 0.2259], ["As", "2i", 0.1763, 0.4697, 0.8111], ["As", "2i", 0.4876, 0.2456, 0.3343], ["O", "2i", 0.0845, 0.6806, 0.2754], ["O", "2i", 0.2156, 0.647, 0.9809], ["O", "2i", 0.2344, 0.6214, 0.6544], ["O", "2i", 0.3207, 0.3733, 0.226], ["O", "2i", 0.3308, 0.296, 0.8258], ["O", "2i", 0.4323, 1.0024, 0.2229], ["O", "2i", 0.461, 0.2436, 0.5274]], "relaxed_in": "r²SCAN+U (U = 2.5 eV on Fe)", "starting_structure": "a guess, made by putting other elements into another crystal's structure, and relaxing or resizing it with learned potentials"}, "values": {"electron_mass_mₑ": "over 50", "electron_masses_by_direction_mₑ": {"at 5° from [011]": 38, "at 6° from [110]": "over 50", "at 11° from [1−11]": "over 50"}, "electron_density_of_states_mass_mₑ": 19, "effective_density_of_conduction_states_at_300_K_per_cm3": 2.1e+21, "distance_to_the_next_conduction_band_of_its_spin_eV": 0.04, "hole_mass_mₑ": 10, "hole_masses_by_direction_mₑ": {"at 6° from [1−10]": 4.8, "at 20° from [110]": 18, "at 4° from c": 35}, "hole_density_of_states_mass_mₑ": 12, "effective_density_of_valence_states_at_300_K_per_cm3": 1e+21, "distance_to_the_next_valence_band_of_its_spin_eV": 0.0}, "ground_state": {"method": "r²SCAN+U", "program": "dft", "energy_above_hull_meV_per_atom": 0, "magnetic_order": "antiferromagnetic"}, "notes_on_the_results": {"notes": ["Electrons: 37.5 mₑ at 5° from [011], 88 at 6° from [110] and 370 at 11° from [1−11], with a harmonic mean of 74. Their density-of-states mass, with all bands and valleys, is 19.4 mₑ. At the edge's own wavevector, the next band of its spin lies 0.06 eV higher. Among the states within 0.1 eV of the edge, that vertical distance falls to about 0.04 eV.", "The magnetic cell is twice as large as the crystal's primitive cell. That folds the bands, so the next band can be the same one, brought from another wavevector.", "A check of the slopes at some points suggests that the interpolation makes the holes about 8% too heavy."], "on_the_method": {"known_error": "We have no test on magnets or on bands as narrow as its electrons' and holes', whose masses depend strongly on the functional and the U, and whose real carriers often hop as small polarons."}}, "run_times": {"this_property": ["r²SCAN+U single point with band energies, 8 runs (44 atoms, 60 k-points, spin-polarised): from 44 s (bands at 2 k-points) to 7.9 min (bands at 304 k-points) on 16 vCPUs (Intel Xeon), summing to 29 min.", "BoltzTraP2, band interpolation and Boltzmann transport (44 atoms, 28 bands, 381 irreducible k-points): 12 s on 4 vCPUs (AMD EPYC).", "Together these used 7.7 vCPU-hours."]}}